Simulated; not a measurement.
{"formula": "Y4Al2O9", "space_group": "P2_1/c", "property": "point defect", "of": {"defect": "Y on Al's site", "site": ["Al", "4e", 0.3459, 0.6777, 0.886]}, "method": {"name": "HSE06 supercell at one k-point, with the atoms held where r²SCAN left them after a search in PBEsol, and corrected for its size", "program": "VASP 6.6.1, with our DFT code for the band gap and the permittivities, and pydefect 0.10.1 for the correction", "known_error": "This sort of defect wasn't checked systematically, but donors' levels deeper than 0.1 eV were 0.3 eV from measured ones on average, and anion vacancies' 0.5 eV; it binds localised holes less deeply than our study in r²SCAN, by up to 2 eV in the widest gaps."}, "notes": ["VASP then ran HSE06 on six of the defect's structures and on the perfect cell, with the atoms held. Those are the states that were stable in r²SCAN or might become so, and the hybrid hasn't tested any other charge. The valence-band top is the perfect cell's highest level, moved by r²SCAN's step from its k-point to the true top, and the gap of 6.0 eV is HSE06's by our DFT code.", "An electron that might trap itself beside it wasn't sought. This Y has its usual valence at a charge of 0, so at −2 the last electrons may be trapped on the host's atoms beside it. This Y has no valence electron left to give once the defect's charge is 0, so at +2 the further holes are on the host's atoms. Only the nearest neighbours are listed, so longer bonds may be left out.", "The remaining notes are on the crystal's structure and ground state.", "The gap in r²SCAN is typically 20 to 30% too narrow, by our tests."], "caution": "Some of these results are doubtful; see the notes after them.", "values": {"host_band_gap_eV": 6.04, "stable_charges": [2, 0, -2], "further_charges_may_be_stable": true, "transition_levels": [{"charges": "+2/0", "above_valence_band_eV": 0.86, "below_conduction_band_eV": 5.17}, {"charges": "0/-2", "above_valence_band_eV": 5.7, "below_conduction_band_eV": 0.34}]}, "structure": {"cell": {"a": 7.373, "b": 10.47, "c": 11.136, "beta": 108.53}, "sites": [["Y", "4e", 0.0232, 0.0956, 0.3064], ["Y", "4e", 0.1624, 0.621, 0.5845], ["Y", "4e", 0.3394, 0.1272, 0.9382], ["Y", "4e", 0.476, 0.6098, 0.2146], ["Al", "4e", 0.217, 0.1798, 0.6277], ["Al", "4e", 0.3459, 0.6777, 0.886], ["O", "4e", 0.0738, 0.2349, 0.4807], ["O", "4e", 0.0777, 0.506, 0.3932], ["O", "4e", 0.2115, 0.0171, 0.653], ["O", "4e", 0.2107, 0.7366, 0.2526], ["O", "4e", 0.2309, 0.2387, 0.2687], ["O", "4e", 0.304, 0.5185, 0.8389], ["O", "4e", 0.3628, 0.731, 0.0378], ["O", "4e", 0.4334, 0.2391, 0.6163], ["O", "4e", 0.436, 0.5074, 0.608]], "relaxed_in": "r²SCAN", "starting_structure": "a measured one from the Crystallography Open Database"}, "ground_state": {"method": "r²SCAN", "program": "our DFT code", "energy_above_hull_meV_per_atom": 20, "magnetic_order": "none"}, "notes_on_the_results": {"notes": ["Charges from +2 to −2 were calculated, in a supercell of 120 atoms whose images lie 11.2 Å apart. There, at one mean-value k-point, away from Γ, VASP relaxed 19 defect structures with PBEsol, and then, with r²SCAN, the best at each charge that the defect held. A relaxation stops, often at its first step in the second functional, once it is predicted to gain under 4 meV more in the first or 8 meV in the second, and that gain is counted. One that runs out of steps may have up to 50 meV left. The size correction (after Kumagai and Oba) uses a static permittivity of 11.9 to 15.7 by axis. Of two sites it is on the one that is lowest at a charge of 0, by 0.25 eV in PBEsol. Its other charges were started only there, and on another site its levels may differ.", "As the Fermi level rises through the gap, the defect's charge goes from +2 to 0, then −2. (+2/0) lies 0.86 eV above the valence-band top and 5.17 eV below the conduction-band bottom. It takes more than one electron at once, but there the charge +1 lies 0.10 eV higher, so near that a negative U isn't shown. (0/−2) lies 5.70 eV above the valence-band top and 0.34 eV below the conduction-band bottom. It takes more than one electron at once, but there the charge −1 lies 0.00 eV higher, so near that a negative U isn't shown.", "Counting from the valence-band top, the study from r²SCAN's energies, in the same gap, has (+2/+1) unsettled at 0.36 eV; (+1/0) at 1.29 eV; (0/−1) at 5.69 eV; (−1/−2) at 5.78 eV. That study's energy at a charge of +1 isn't plain r²SCAN's, whose self-interaction tends to spread a carrier. The trapped hole's energy is taken from its orbital, as calculated in the same structure without that carrier.", "At a charge of 0, it has 5 O at 2.08 to 2.43 Å, where Al had 4 O at 1.75 Å, and lies 0.7 Å off the site, and 2 O atoms have moved 0.6 to 0.8 Å off their sites. At a charge of −2, it has 4 O at 2.09 to 2.24 Å, where Al had 4 O at 1.75 Å, and lies 0.4 Å off the site. At a charge of +2, it has 5 O at 2.07 to 2.28 Å, where Al had 4 O at 1.75 Å, and lies 1.2 Å off the site, and one O atom has moved 1.6 Å off its site, and two O have formed a bond of 1.52 Å.", "At a charge of +2, HSE06 leaves a force of 0.9 eV/Å, net of any in the perfect cell, on an atom, so that state might gain up to some tenths of an eV by relaxing. With self-interaction taken out, the study in r²SCAN traps a hole 1.29 eV from the valence-band top, at a charge of +1. Methods can differ by half an eV or more on such a carrier, even on one structure.", "In the study in r²SCAN, the last hole at a charge of +2 is bound hardly more deeply, if at all, than one that traps itself in the perfect crystal, which gains 0.98 eV with its self-interaction avoided. So it may belong or pass to the host, and that charge may not be stable. In the study in r²SCAN, the last electron at a charge of −2 is bound hardly more deeply, if at all, than one that traps itself in the perfect crystal, which gains perhaps 0.40 eV with its self-interaction avoided. So it may belong or pass to the host, and that charge may not be stable. HSE06 often makes so wide a gap too narrow, by a few tenths of an eV or, in the widest, by over 2 eV, so levels may lie further from one edge or both than is given, and one just inside the true gap may be missed."]}, "run_times": {"this_property": ["Our DFT code, r²SCAN single point (60 atoms, 12 k-points): 19 s on 4 vCPUs (AMD EPYC 9R45).", "Our DFT code, HSE06 single point with band energies (60 atoms, 6 k-points, bands at 1 k-point): 3.1 min on 32 vCPUs (AMD EPYC).", "Our DFT code, r²SCAN single point with band energies (60 atoms, 24 k-points, bands at 4 k-points): 19 s on 16 vCPUs (AMD EPYC).", "Our DFT code, r²SCAN DFPT Γ-point phonons, permittivity and Born charges with their ground state (60 atoms, 12 k-points, further k-points of its own for the field's response): 4.7 min on 16 vCPUs (AMD EPYC).", "pydefect, finite-size charge corrections, 31 runs: 2 to 8 s each on 4 vCPUs, summing to 83 s.", "Its runs, timed or not, include those on the perfect crystal, and the semilocal search for the defect's structures."]}}